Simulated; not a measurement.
{"formula": "Zn2SnGeN4", "space_group": "Pmn2_1", "property": "surface energy and band edges", "of": {"face": "(1 2 0)", "termination": "ZnN, with Sn at 0.23 Å, N at 0.33 Å and ZnN at 1.26 Å beneath it as cut"}, "method": {"name": "r²SCAN on a slab, with HSE06 for the band edges that are marked so", "program": "dft", "known_error": "In our tests on ten faces, ionisation energies were on average 0.4 eV off in HSE06 and 0.8 in r²SCAN, and up to 1.1 and 1.7 too low (MgO), and seven faces' affinities 0.3 and 0.4 eV off on average, and up to 0.9 and 1.2; the surface energy is untested."}, "notes": ["The band edges are the crystal's own, and leave out the face's states in the gap.", "The cut isn't flat, but goes round some atoms.", "The cut breaks 10.6 Zn–N (2.03 to 2.05 Å) and 2.6 Sn–N (2.07 Å) bonds per nm², for the two new faces together.", "The slab is bare and stoichiometric. A learned potential (PET-OMat) chose its cut and starting positions, from which r²SCAN relaxed it, with its middle held. A reconstruction may have been missed.", "The values leave out spin–orbit coupling."], "structure": {"cell": {"a": 6.487, "b": 5.702, "c": 5.335}, "sites": [["Zn", "4b", 0.2492, 0.166, 0], ["Sn", "2a", 0, 0.3411, 0.5004], ["Ge", "2a", 0, 0.672, 0.0017], ["N", "2a", 0, 0.3608, 0.8885], ["N", "2a", 0, 0.6741, 0.3506], ["N", "4b", 0.2339, 0.8284, 0.8833]], "relaxed_in": "r²SCAN", "starting_structure": "a calculated one from the Alexandria database", "slab": {"atoms": 96, "thickness_A": 15.7, "surface_cell": {"a": 5.33, "b": 14.17, "gamma": 90.0}}}, "values": {"surface_energy_J_per_m2": 1.51, "ionisation_energy_eV": 5.17, "electron_affinity_eV": 4.14, "ionisation_energy_hse06_eV": 5.61, "electron_affinity_hse06_eV": 3.67, "gap_at_face_eV": 0.77, "filled_surface_states_above_valence_top_eV": 0.13, "empty_surface_states_below_conduction_bottom_eV": 0.13, "tensile_surface_stress_averaged_over_directions_N_per_m": -0.4, "outer_atoms_move_out_from_slab_middle_A": {"N": 0.02, "Zn": -0.24}}, "ground_state": {"method": "r²SCAN", "program": "dft", "energy_above_hull_meV_per_atom": 11, "magnetic_order": "none"}, "notes_on_the_results": {"notes": ["The remaining notes are on the crystal's structure and ground state.", "At its size, the gap in r²SCAN is typically 20 to 40% too narrow, by our tests, and can be under half the real one."]}, "run_times": {"this_property": ["The learned potential PET-OMat, first guess at the structure, which DFT may not use (16 atoms): 11 s on 4 vCPUs (AMD EPYC).", "The learned potential PET-OMat, screening and relaxations of candidate slabs, 3 runs (at most 128 atoms): from 87 s (1 face) to 7.8 min (13 faces) on 16 vCPUs, summing to 11 min.", "r²SCAN relaxation in a fixed cell, 8 runs (cell with vacuum): from 16 s (32 atoms, 9 k-points, 4 steps) to 2.0 min (96 atoms, 10 k-points, 5 steps) on 16 vCPUs (AMD EPYC), summing to 5.8 min.", "r²SCAN single point, 8 runs: from 14 s (16 atoms, 72 k-points) to 48 s (48 atoms, 6 k-points, cell with vacuum) on 4 vCPUs (AMD EPYC), summing to 4.3 min.", "r²SCAN single point, 8 runs (cell with vacuum): from 25 s (48 atoms, 12 k-points) to 89 s (96 atoms, 12 k-points) on 16 vCPUs (AMD EPYC), summing to 6.8 min.", "r²SCAN single point with band energies, 4 runs (cell with vacuum): from 48 s (48 atoms, 16 k-points, bands at 22 k-points) to 2.9 min (80 atoms, 24 k-points, bands at 22 k-points) on 16 vCPUs (AMD EPYC), summing to 8.6 min.", "r²SCAN single point with band energies, 2 runs (16 atoms, bands at 1 k-point): 11 s (36 k-points) and 18 s (5×5×5 k-mesh) on 4 vCPUs (AMD EPYC).", "HSE06 single point with band energies (16 atoms, 5×5×5 k-mesh, bands at 1 k-point): 54 s on 16 vCPUs (AMD EPYC).", "HSE06 single point, 4 runs (6 k-points, cell with vacuum): from 4.5 min (32 atoms) to 3.4 h (64 atoms) on 16 vCPUs (AMD EPYC), summing to 3.9 h.", "Together these used 71 vCPU-hours.", "These runs were for 4 cuts of its faces together."]}}